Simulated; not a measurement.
{"formula": "AgTa(PO4)2", "space_group": "C2/m", "property": "orbital make-up of the electronic states", "method": {"name": "r²SCAN, with Löwdin's projections of the states", "program": "our DFT code", "known_error": "In our tests on 61 crystals, our DFT code and VASP agreed within 0.05 eV on a centre and 1 point on a share nine times in ten, but another choice of orbitals often changes a share by 10 to 60% of itself, and typically moves a centre by 0.1 eV, or by 0.3 for an early metal's d and 0.7 for a metal's p."}, "notes": ["Our DFT code projects the states on free atoms' orbitals, made orthogonal by Löwdin's method, and our own script averages over energy, so counts and shares are approximate.", "A shell's centre is the mean energy of the middle 80% of its filled states, over all its element's atoms, and its marks are the means around their 10% and 90% points. Its count includes its share of the bonds, so a formally empty shell has one too.", "What a shell has below the lowest energy that is counted, as in the 2s bands of N, O and F, is left out, so its count can be short.", "Energies are from the valence-band top, and states are counted down to −12 eV. A shell may have gaps between its marks, so its centre is a mean and needn't be a level. Weight in a distant band can pull a mark far out, and the centre too.", "The shares of the highest filled and the lowest empty state are means over any states that are degenerate with them. Those within 0.3 eV can differ, since a flatter band nearby can outweigh that state.", "The rest of the states lies in shells that aren't named, such as most elements' outer s, or in no orbital, as between the atoms. Most metals' empty p shells aren't projected on, so their neighbours' counts and shares take in part of that weight.", "These states are calculated without spin–orbit coupling, which would split Ta 5d.", "The remaining notes are on the crystal's structure and ground state.", "r²SCAN puts Cu's and Ag's filled d levels too high, so such a compound's gap is typically 0.8 to 1.5 eV too narrow, and can close.", "With spin–orbit coupling a gap in r²SCAN is usually too narrow, so it needn't be nearer the real one than the gap without."], "values": {"filled_shells": {"Ag 4d": {"electrons_per_atom": 9.8, "centre_eV": -1.15, "lower_mark_eV": -2.8, "upper_mark_eV": -0.2}, "Ta 5d": {"electrons_per_atom": 2.3, "centre_eV": -6.13, "lower_mark_eV": -9.8, "upper_mark_eV": -3.2}, "P 3p": {"electrons_per_atom": 1.0, "centre_eV": -6.42, "lower_mark_eV": -8.6, "upper_mark_eV": -3.1}, "O 2p": {"electrons_per_atom": 5.0, "centre_eV": -4.25, "lower_mark_eV": -8.1, "upper_mark_eV": -1.8}}, "shares_within_0.3_eV_of_the_valence_band_top_percent": {"Ag 4d": 64, "O 2p": 20, "P 3p": 1, "Ta 5d": 1, "the rest": 14}, "shares_within_0.3_eV_of_the_conduction_band_bottom_percent": {"Ta 5d": 73, "O 2p": 14, "P 3p": 6, "the rest": 7}, "shares_of_the_highest_filled_state_percent": {"Ag 4d": 64, "O 2p": 23, "P 3p": 1, "the rest": 13}, "shares_of_the_lowest_empty_state_percent": {"Ta 5d": 73, "O 2p": 9, "P 3p": 8, "the rest": 9}}, "structure": {"cell": {"a": 8.653, "b": 5.262, "c": 8.106, "beta": 99.32}, "sites": [["Ag", "2a", 0, 0, 0], ["Ta", "2c", 0, 0, 0.5], ["P", "4i", 0.3159, 0, 0.2907], ["O", "4i", 0.1984, 0, 0.417], ["O", "4i", 0.239, 0, 0.1135], ["O", "8j", 0.0778, 0.2643, 0.6653]], "relaxed_in": "r²SCAN", "starting_structure": "a calculated one from the Alexandria database"}, "ground_state": {"method": "r²SCAN", "program": "our DFT code", "energy_above_hull_meV_per_atom": 13, "magnetic_order": "none"}, "run_times": {"this_property": ["Our DFT code, r²SCAN single point with density of states (12 atoms, 144 k-points, 1,183-point k-mesh for the density of states): 19 s on 16 vCPUs (AMD EPYC)."]}}